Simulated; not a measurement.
{"formula": "SrCuSeF", "space_group": "P4/nmm", "property": "point defect", "of": {"defect": "Li on Sr's site"}, "method": {"name": "r²SCAN supercell at one k-point, searched from several starting structures in PBEsol, corrected for its size, and set against HSE06's band edges", "program": "VASP 6.6.1, with our DFT code for the band edges and the permittivity, and pydefect 0.10.1 for the correction", "known_error": "Twenty-four acceptors' levels were 0.26 eV from measured ones on average, and mostly too deep; formation energies were 0.5 eV off for Schottky and Frenkel pairs, nearly all in halides, and a like calculation of neutral oxygen vacancies was 0.8 eV off."}, "notes": ["Charges from +1 to −1 were calculated, in a supercell of 64 atoms whose images lie 11.5 Å apart. There, at one mean-value k-point, away from Γ, VASP relaxed seven defect structures with PBEsol, and then, with r²SCAN, the best at each charge that the defect held. A relaxation stops, often at its first step in the second functional, once it is predicted to gain under 4 meV more in the first or 8 meV in the second, and that gain is counted. One that runs out of steps may have up to 50 meV left. The size correction (after Kumagai and Oba) uses a static permittivity of 11.5 to 12.7 by axis.", "Only the nearest neighbours are listed, so longer bonds may be left out.", "The remaining notes are on the crystal's structure and ground state.", "r²SCAN puts Cu's and Ag's filled d levels too high, so such a compound's gap is typically 0.6 to 1.1 eV too narrow, and can close."], "caution": "Some of these results are doubtful; see the notes after them.", "structure": {"origin_choice": 2, "cell": {"a": 4.05, "c": 8.846}, "sites": [["Sr", "2c", 0.25, 0.25, 0.3392], ["Cu", "2a", 0.75, 0.25, 0], ["Se", "2c", 0.25, 0.25, 0.8318], ["F", "2b", 0.75, 0.25, 0.5]], "relaxed_in": "r²SCAN", "starting_structure": "a calculated one from the Materials Project"}, "values": {"stable_charges": null, "transition_levels": null, "formation_energy_with_fermi_level_at_valence_band_top_eV": null, "formation_energy_with_fermi_level_in_mid_gap_eV": null}, "ground_state": {"method": "r²SCAN", "program": "our DFT code", "energy_above_hull_meV_per_atom": 0, "magnetic_order": "none"}, "notes_on_the_results": {"notes": ["The band edges are HSE06's, by our DFT code, 2.5 eV apart. Aligned by the mean electrostatic potential, HSE06's valence-band top lies 0.64 eV below r²SCAN's, and its conduction-band bottom 0.09 eV above r²SCAN's, whose gap is 1.76 eV with the supercell's settings. Unless it is said below, a deep level stays put while those edges move, so its depth changes by that edge's shift.", "The defect's levels aren't settled, since at a charge of +1 a run didn't finish or didn't settle.", "The study goes on without counting those runs of the defect, so none of the numbers below is settled. That leaves no calculated state at a charge of +1, though one there may be stable. It may lie far lower, so any formation energy below may be far too high, and any charge beyond those that were calculated is a guess. As the Fermi level rises through the gap, the defect's charge goes from 0 to −1. (0/−1) is shallow: no deeper state of its hole was found, and a hydrogen-like model with a calculated band mass of 1.2 free-electron masses binds it by roughly 0.11 eV.", "At a charge of −1, it has 4 F at 2.00 Å, where Sr had 4 F at 2.47 Å and 4 Se at 3.24 Å (of which 4 Se are now 3.88 Å away), and lies 1.1 Å off the site.", "Formation energy, not settled: −0.26 eV with the Fermi level in mid-gap (0.88 eV at the valence-band top and −1.50 eV at the conduction-band bottom), under the conditions of growth that favour the defect most, with chemical potentials, counted from the elements at 0 K, of −2.21 eV for Li and −4.49 eV for Sr, in equilibrium with solid CuSe from our own calculations and solid LiF from the Materials Project. Where the energy is below zero, the defect would form until it had moved the Fermi level.", "At a charge of +1 at least one starting structure didn't settle, or rearranged the whole cell, and is left out."]}, "run_times": {"this_property": ["Our DFT code, r²SCAN single point (8 atoms, 64 k-points): 6 s on 4 vCPUs (AMD EPYC).", "Our DFT code, HSE06 single point (8 atoms, 64 k-points): 15 s on 16 vCPUs (AMD EPYC).", "Our DFT code, r²SCAN single point with band energies (8 atoms, 128 k-points, bands at 4 k-points): 8 s on 4 vCPUs (AMD EPYC).", "Our DFT code, r²SCAN DFPT Γ-point phonons, permittivity and Born charges with their ground state (8 atoms, 100 k-points, further k-points of its own for the field's response): 36 s on 16 vCPUs (AMD EPYC).", "pydefect, finite-size charge corrections, 5 runs: 2 to 4 s each on 4 vCPUs (Intel Xeon), summing to 15 s.", "Its runs, timed or not, include those on the perfect crystal, and any on an element, but not those behind its hull of competing phases."]}}